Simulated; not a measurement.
{"formula": "LiPa2UO8", "space_group": "F222", "property": "magnetic ground state among collinear orders", "method": {"name": "r²SCAN", "program": "dft", "known_error": "On compounds of Ce, Yb and the actinides in our tests, it told rightly whether a magnet has a net moment or is an antiferromagnet in 29 of 41, and gave moments to 30 of 43 that have no magnetic order. Its competing phases and elements may have used any of our builds. Put on one zero, their energies agreed within 0.13 meV per atom in nine of ten, but about one magnetic run in fifty ended in another state."}, "notes": ["The moments are spins alone, and a site's is that within a sphere whose radius is about 0.4 of its atom's shortest bond.", "The values with spin–orbit coupling rest on a further run, with no atom moved and the spins started along c. All the others leave it out. A small change in an actinide's spin doesn't show that the coupling matters little.", "Few compounds of Pa have been made, so a missing competing phase is likelier than usual.", "A partly filled 5f shell has several states in r²SCAN, and a calculation can end in one that is up to 0.1 eV per atom above the lowest, with another gap and another ranking of the magnetic orders. An order of the 5f electrons can distort a crystal far more here than it really does: in our tests it strained a cubic one by 3.5%.", "The moments on uranium are the spins alone, without the orbital moment, which opposes the spin and is usually as large or larger. The real moments on uranium, and their order, may be quite different, or they may vanish.", "r²SCAN puts the filled 5f levels of uranium too high and the empty ones too low, so the real gap may be much wider than r²SCAN's, as it was by 1.5 to 2 eV in our tests of three dioxides.", "The ground state's two gaps alone don't show whether spin–orbit coupling has inverted the bands.", "With spin–orbit coupling a gap in r²SCAN is usually too narrow, unless the bands are inverted, so it needn't be nearer the real one than the gap without."], "caution": "Some of these results are doubtful; see the notes after them.", "values": {"magnetic_order": "ferromagnetic", "kind_of_order_is_decided_in_this_method": false, "net_moment_μB_per_formula_unit": 1.0, "magnetisation_T": 0.077, "site_moments_μB": {"U": 0.87}, "with_spin_orbit": {"sizes_of_spin_moments_μB": {"U": 0.77}, "net_spin_moment_μB_per_formula_unit": 0.9}, "without_it_on_the_same_k_points": {"sizes_of_spin_moments_μB": {"U": 0.87}, "net_spin_moment_μB_per_formula_unit": 1.0}, "list_of_orders_from_another_structure_or_filling": [{"order": "parallel spins", "energy_meV_per_magnetic_atom": 0}, {"order": "spins opposed in none of the U–U pairs at 5.33 Å and all at 6.48 Å", "energy_meV_per_magnetic_atom": 0.1}, {"order": "spins opposed in half of the U–U pairs at 5.33 Å and half at 6.48 Å", "energy_meV_per_magnetic_atom": 1.1}, {"order": "spins opposed in all of the U–U pairs at 5.33 Å and none at 6.48 Å", "energy_meV_per_magnetic_atom": 1.7}]}, "structure": {"cell": {"a": 7.421, "b": 7.641, "c": 10.633}, "sites": [["Li", "4a", 0, 0, 0], ["Pa", "4b", 0, 0, 0.5], ["Pa", "4c", 0.25, 0.25, 0.25], ["U", "4d", 0.25, 0.25, 0.75], ["O", "16k", 0.0159, 0.2465, 0.6286], ["O", "16k", 0.2379, 0.0144, 0.3716]], "relaxed_in": "r²SCAN", "starting_structure": "a calculated one from the Alexandria database"}, "ground_state": {"method": "r²SCAN", "program": "dft", "energy_above_hull_meV_per_atom": 12}, "notes_on_the_results": {"notes": ["By their coarse meshes of k-points, the list's energies can be several meV off.", "The runs in the list of orders had another structure, spin state or filling of the orbitals than the ground state, so their energies don't measure the coupling of its spins.", "The crystal's relaxation began in space group I-4m2 with 12 atoms in the primitive cell, and didn't keep that symmetry.", "The magnetic order is undecided, since the lowest states are too close to rank with confidence. One of them has opposed spins and no net moment, and the values are for another.", "This is the lowest state found from 12 collinear starts. The list's distances and energies, per U, are from rougher runs with fewer k-points, on one structure close to the final one. With the two compared states relaxed and with the full k-points, the best other state lies within 0.1 meV per U of it. In the rougher runs, an opposed order at +1.7 meV per U has a gap in r²SCAN that is 0.10 eV wider than parallel spins'. The list leaves out further states, from +1.7 up.", "The starting structure's symmetry leaves electrons in a partly filled degenerate level, so strains that split it were tried too, and led to this state.", "Parallel spins gain 331 meV per U on leaving the crystal's symmetry, under which the electrons share a degenerate level's orbitals equally. That comes from filling some of those orbitals rather than others, together with the distortion, and mostly from the filling if the atoms hardly move.", "Spin–orbit coupling, which the search of orders leaves out, splits an f shell's levels by itself, so the real crystal may gain nothing by distorting."]}}